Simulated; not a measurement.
{"formula": "Ba2YPdO6", "space_group": "Fm-3m", "property": "orbital make-up of the electronic states", "method": {"name": "r²SCAN, with Löwdin's projections of the states", "program": "our DFT code", "known_error": "In our tests on 61 crystals, our DFT code and VASP agreed within 0.05 eV on a centre and 1 point on a share nine times in ten, but another choice of orbitals often changes a share by 10 to 60% of itself, and typically moves a centre by 0.1 eV, or by 0.3 for an early metal's d and 0.7 for a metal's p."}, "notes": ["Our DFT code projects the states on free atoms' orbitals, made orthogonal by Löwdin's method, and our own script averages over energy, so counts and shares are approximate.", "A shell's centre is the mean energy of the middle 80% of its filled states, over all its element's atoms, and its marks are the means around their 10% and 90% points. Its count includes its share of the bonds, so a formally empty shell has one too.", "What a shell has below the lowest energy that is counted, as in the 2s bands of N, O and F, is left out, so its count can be short.", "Energies are from the Fermi level, and states are counted down to −12 eV, or −17 for Ba 5p. A shell may have gaps between its marks, so its centre is a mean and needn't be a level. Weight in a distant band can pull a mark far out, and the centre too.", "Densities of states are of both spins, and are converged to about 5%, except beside narrow peaks and in dips. Those at the Fermi level are averaged over about 0.1 eV, so beside a steep edge they take in its tail.", "The rest of the states lies in shells that aren't named, such as most elements' outer s, or in no orbital, as between the atoms. Most metals' empty p shells aren't projected on, so their neighbours' counts and shares take in part of that weight.", "The empty d shell of Ba is projected on for the shares, and not for the counts.", "The d shells of Ba and Y are wide enough to take in part of the neighbours' states, so their weight in the filled states and at the Fermi level can be too high.", "These states are calculated without spin–orbit coupling, which would split Ba 5p.", "The remaining notes are on the crystal's structure and ground state.", "Without a U, r²SCAN can turn an insulating oxide or halide with moments into a metal.", "r²SCAN can give a metal moments that are too large, or that the real one lacks, and can choose the wrong order."], "caution": "The crystal's structure or ground state is in some doubt; see the notes after the results.", "values": {"filled_shells": {"Ba 5p": {"electrons_per_atom": 5.9, "centre_eV": -10.67, "lower_mark_eV": -10.9, "upper_mark_eV": -9.9}, "Y 4d": {"electrons_per_atom": 1.4, "centre_eV": -2.57, "lower_mark_eV": -7.0, "upper_mark_eV": -1.0}, "Pd 4d": {"electrons_per_atom": 7.6, "centre_eV": -4.27, "lower_mark_eV": -5.5, "upper_mark_eV": -0.5}, "O 2p": {"electrons_per_atom": 5.0, "centre_eV": -1.84, "lower_mark_eV": -4.7, "upper_mark_eV": -0.4}}, "states_at_the_fermi_level_per_eV_per_atom": 0.54, "mean_states_per_eV_per_atom_in_ranges_from_the_fermi_level": {"−1.5 to 0 eV": 1.18, "−0.3 to 0 eV": 0.87, "0 to 0.3 eV": 0.33, "0 to 1.5 eV": 0.067}, "shares_at_the_fermi_level_percent": {"O 2p": 67, "Pd 4d": 26, "Ba 5d": 3, "Y 4d": 1, "the rest": 3}, "states_at_the_fermi_level_per_eV_per_atom_of_its_element": {"Ba 5d": 0.09, "Y 4d": 0.033, "Pd 4d": 1.42, "O 2p": 0.6}}, "structure": {"cell": {"a": 8.346}, "sites": [["Ba", "8c", 0.25, 0.25, 0.25], ["Y", "4a", 0, 0, 0], ["Pd", "4b", 0.5, 0.5, 0.5], ["O", "24e", 0.2637, 0, 0]], "relaxed_in": "r²SCAN", "starting_structure": "a calculated one from the Alexandria database"}, "ground_state": {"method": "r²SCAN", "program": "our DFT code", "energy_above_hull_meV_per_atom": 18, "magnetic_order": "ferromagnetic"}, "notes_on_the_results": {"notes": ["Within 1.5 eV of the Fermi level the density of states, per eV and atom and averaged over about 0.1 eV, is highest (1.46) at −1.05 eV. It stays above half of that from −1.98 to −0.12 eV, which reaches beyond those 1.5 eV. Within 1.5 eV of the Fermi level it is lowest (0.000) at +1.20 eV.", "The remaining notes are on the crystal's structure and ground state.", "The Pd ions lie on a symmetry axis and, by a rough count from the net moment, may have their d level partly filled. Uniform strains that split it led to no clearly lower state, but no run started from a Jahn–Teller distortion that alternates from ion to ion. So r²SCAN could have missed a gap that needs such a distortion, or an order of the orbitals or charges."]}, "run_times": {"this_property": ["Our DFT code, r²SCAN single point with density of states, 2 runs (10 atoms, 8×8×8 k-mesh, 14×14×14 k-mesh for the density of states, spin-polarised): 17 to 20 s each on 16 vCPUs (AMD EPYC).", "Of these, the runs added for the analysis of the shells (methods run: r²SCAN) used 4.5 vCPU-minutes.", "Of these, the runs added for the analysis of the Fermi level (methods run: r²SCAN) used 5.3 vCPU-minutes.", "A calculation may also rest on runs that weren't added for it."]}}